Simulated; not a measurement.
{"formula": "Ba8SrB6N12", "space_group": "Pm-3m", "property": "refractive index and optical absorption", "method": {"name": "r²SCAN by independent particles, moved to HSE06's gap, without excitons, local fields, phonons or spin–orbit coupling", "program": "dft", "known_error": "In our tests on 54 crystals with direct gaps over 1.2 eV, it missed the refractive index measured below the gap by 3% on average, while Abbe numbers were about a quarter too high, and absorption near the edge was often only half the measured."}, "notes": ["But for a few atoms, the crystal's cell is nearly 2 copies of a smaller one. The smaller cell's bands and phonon branches are folded into this one's zone, so a gap may be direct, or a state or mode lie at Γ, only by that folding.", "The onsets share the error of HSE06's gap. In our tests on 150 semiconductors to which it gave 1 to 4 eV, HSE06 missed the measured gap by 0.3 eV on average, and was up to about 1 eV too narrow in ionic ones.", "The remaining notes are on the crystal's structure and ground state.", "The gap in r²SCAN is typically 20 to 30% too narrow, by our tests."], "caution": "Some of these results are doubtful; see the notes after them.", "structure": {"cell": {"a": 7.973}, "sites": [["Ba", "8g", 0.2619, 0.2619, 0.2619], ["Sr", "1a", 0, 0, 0], ["B", "3c", 0, 0.5, 0.5], ["B", "3d", 0.5, 0, 0], ["N", "6e", 0.3306, 0, 0], ["N", "6f", 0.1681, 0.5, 0.5]], "relaxed_in": "r²SCAN", "starting_structure": "a calculated one from the Materials Project"}, "values": {"refractive_index_at_long_wavelengths": 2.03, "electronic_permittivity": 4.12, "refractive_index_at_589_nm": 2.1, "abbe_number": 19, "onset_of_direct_absorption_at_1_per_μm_eV": 3.65, "onset_above_band_gap_eV": 0.44, "onset_of_direct_absorption_at_10_per_μm_eV": 3.98, "direct_absorption_at_589_nm_per_μm": 0, "efficiency_of_an_ideal_solar_cell_0.5_μm_thick_by_direct_absorption_percent": 0.7}, "ground_state": {"method": "r²SCAN", "program": "dft", "energy_above_hull_meV_per_atom": 0, "magnetic_order": "none"}, "notes_on_the_results": {"notes": ["Every transition is moved up by 0.60 eV, which makes the least direct gap 3.21 eV, as in HSE06. That is also its band gap.", "The transition across r²SCAN's least direct gap, at Γ, is forbidden or nearly so: its Kane energy 2|p|²/m is under 0.01 eV. The first transition at that point whose mean Kane energy is 1 eV or more lies 0.45 eV higher.", "Direct absorption that is under 1 per μm, but can still matter in a thick piece, begins at the least direct gap of 3.21 eV.", "Up to 10 eV, the mean ε₂, smoothed, has peaks of 2.9 at 4.6 eV and 8.5 at 8.3 eV.", "Spin–orbit coupling, which is left out, narrows the band gap by 0.06 eV, and may move the onsets by as much."]}, "run_times": {"this_property": ["HSE06 single point with band energies (27 atoms, 3×3×3 k-mesh, bands at 3 k-points): 37 s on 16 vCPUs (AMD EPYC).", "r²SCAN single point with independent-particle optics, 2 runs (27 atoms, 32 k-points): 24 s (1 k-point for the optics, 93 empty bands) and 16 min (144 empty bands) on 4 vCPUs (AMD EPYC).", "Together these used 74 vCPU-minutes."]}}